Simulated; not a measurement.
{"formula": "Mg8PtGa2", "space_group": "C2/m", "property": "electric field gradients and quadrupole couplings", "method": {"name": "r²SCAN", "program": "dft", "known_error": "These runs use's own PAW data, which differ from the ground state's."}, "notes": ["The gradients are for atoms at rest. Vzz is the tensor's principal value of largest size. A coupling is the size of eQVzz/h, for the isotope's tabulated quadrupole moment Q (Stone, IAEA, INDC(NDS)-0833, 2021). A site's number counts its element's sites in the structure's order.", "Spin–orbit coupling is left out, which can move the gradients at and beside Pt. In our tests it moved some heavy elements' by next to nothing, and Bi's in Bi₂Se₃ by over half.", "We haven't compared a gradient at Pt with measurement, so the known error doesn't cover it."], "caution": "Some of these results are doubtful; see the notes after them.", "values": {"sites": {"Mg1": {"Vzz_1e21_V_per_m2": 2.54, "asymmetry": 0.59, "isotope": "25Mg", "quadrupole_coupling_size_MHz": 12.2, "highest_NQR_line_MHz": 3.46}, "Mg2": {"Vzz_1e21_V_per_m2": -0.95, "asymmetry": 0.26, "isotope": "25Mg", "quadrupole_coupling_size_MHz": 4.6, "highest_NQR_line_MHz": 1.36}, "Mg3": {"Vzz_1e21_V_per_m2": -0.52, "asymmetry": 0.03, "isotope": "25Mg", "quadrupole_coupling_size_MHz": 2.5, "highest_NQR_line_MHz": 0.751}, "Mg4": {"Vzz_1e21_V_per_m2": 1.44, "asymmetry": 0.92, "isotope": "25Mg", "quadrupole_coupling_size_MHz": 6.93, "highest_NQR_line_MHz": 1.86}, "Pt": {"Vzz_1e21_V_per_m2": -8.56, "asymmetry": 0.12, "Vzz_axis": "at 37° to its shortest bond (to Mg)"}, "Ga": {"Vzz_1e21_V_per_m2": 3.02, "asymmetry": 0.69, "isotope": "69Ga", "quadrupole_coupling_size_MHz": 12.5, "highest_NQR_line_MHz": 6.72}}}, "structure": {"cell": {"a": 15.474, "b": 4.566, "c": 6.674, "beta": 114.01}, "sites": [["Mg", "4i", 0.1018, 0, 0.4307], ["Mg", "4i", 0.1603, 0, 0.9289], ["Mg", "4i", 0.3132, 0, 0.7385], ["Mg", "4i", 0.4798, 0, 0.2099], ["Pt", "2a", 0, 0, 0], ["Ga", "4i", 0.3211, 0, 0.3239]], "relaxed_in": "r²SCAN", "starting_structure": "a calculated one from the Alexandria database"}, "ground_state": {"method": "r²SCAN", "program": "dft", "energy_above_hull_meV_per_atom": 23, "magnetic_order": "none"}, "notes_on_the_results": {"notes": ["At Pt, a coarser mesh of k-points changes the gradient by 7%.", "By Löwdin's projections in the DFT code, Pt's d orbitals hold 9.49 electrons, and dxy + dx²−y² − (dxz + dyz)/2 − dz² is 0.00, with z along the axis of Vzz. These counts move charge from anions to cations, so they compare only between sites with like neighbours, and to about 0.03 electron. A positive imbalance makes Vzz more positive, but uneven p orbitals, which aren't counted, often outweigh it.", "The gradient at Pt is what is left of large parts that cancel.", "At Mg1, Mg2, Mg3, Mg4 and Ga, a coarser mesh of k-points may change the gradient by up to a quarter, or by 0.04 × 10²¹ V/m² where it is small.", "Where the asymmetry is near 1, Vzz's sign and axis say little."]}, "run_times": {"this_property": ["r²SCAN single point with electric field gradients (11 atoms, 960 k-points): 73 s on 4 vCPUs (Intel Xeon).", "r²SCAN single point with electric field gradients on a coarser k-mesh as a check (11 atoms, 432 k-points): 63 s on 4 vCPUs (Intel Xeon).", "r²SCAN single point (11 atoms, 432 k-points): 14 s on 16 vCPUs (AMD EPYC).", "Together these used 13 vCPU-minutes."]}}